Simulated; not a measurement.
{"formula": "Ba2ScInS5", "space_group": "Cmc2_1", "property": "orbital make-up of the electronic states", "method": {"name": "r²SCAN+rVV10, with Löwdin's projections of the states", "program": "our DFT code", "known_error": "In our tests on 61 crystals, our DFT code and VASP agreed within 0.05 eV on a centre and 1 point on a share nine times in ten, but another choice of orbitals often changes a share by 10 to 60% of itself, and typically moves a centre by 0.1 eV, or by 0.3 for an early metal's d and 0.7 for a metal's p."}, "notes": ["Our DFT code projects the states on free atoms' orbitals, made orthogonal by Löwdin's method, and our own script averages over energy, so counts and shares are approximate.", "A shell's centre is the mean energy of the middle 80% of its filled states, over all its element's atoms, and its marks are the means around their 10% and 90% points. Its count includes its share of the bonds, so a formally empty shell has one too.", "Energies are from the valence-band top, and states are counted down to −17 eV. A shell may have gaps between its marks, so its centre is a mean and needn't be a level. Weight in a distant band can pull a mark far out, and the centre too.", "The shares of the highest filled and the lowest empty state are means over any states that are degenerate with them. Those within 0.3 eV can differ, since a flatter band nearby can outweigh that state.", "The rest of the states lies in shells that aren't named, such as most elements' outer s, or in no orbital, as between the atoms. Most metals' empty p shells aren't projected on, so their neighbours' counts and shares take in part of that weight.", "The empty d shell of Ba is projected on for the shares, and not for the counts.", "The d shells of Ba and Sc are wide enough to take in part of the neighbours' states, so their weight in the filled states can be too high.", "These states are calculated without spin–orbit coupling, which would split Ba 5p and In 5p.", "The remaining notes are on the crystal's structure and ground state.", "The gap in r²SCAN+rVV10 is typically 20 to 30% too narrow, by our tests."], "values": {"filled_shells": {"Ba 5p": {"electrons_per_atom": 6.0, "centre_eV": -11.66, "lower_mark_eV": -12.5, "upper_mark_eV": -10.4}, "Sc 3d": {"electrons_per_atom": 1.6, "centre_eV": null, "lower_mark_eV": null, "upper_mark_eV": -0.8}, "In 5s": {"electrons_per_atom": 0.9, "centre_eV": -6.26, "lower_mark_eV": -12.6, "upper_mark_eV": -3.8}, "In 5p": {"electrons_per_atom": 1.6, "centre_eV": null, "lower_mark_eV": null, "upper_mark_eV": -1.7}, "S 3p": {"electrons_per_atom": 5.0, "centre_eV": -1.6, "lower_mark_eV": -3.5, "upper_mark_eV": -0.5}}, "shares_within_0.3_eV_of_the_valence_band_top_percent": {"S 3p": 91, "Ba 5d": 4, "Sc 3d": 2, "In 5p": 1, "the rest": 3}, "shares_within_0.3_eV_of_the_conduction_band_bottom_percent": {"Sc 3d": 54, "Ba 5d": 27, "S 3p": 6, "In 5s": 3, "In 5p": 1, "the rest": 9}, "shares_of_the_highest_filled_state_percent": {"S 3p": 93, "Sc 3d": 2, "Ba 5d": 1, "In 5p": 1, "the rest": 3}, "shares_of_the_lowest_empty_state_percent": {"Sc 3d": 51, "Ba 5d": 36, "S 3p": 3, "In 5s": 1, "the rest": 8}}, "structure": {"cell": {"a": 4.031, "b": 17.85, "c": 12.78}, "sites": [["Ba", "4a", 0, 0.1171, 0], ["Ba", "4a", 0, 0.1361, 0.3744], ["Sc", "4a", 0, 0.2141, 0.6648], ["In", "4a", 0, 0.4469, 0.2399], ["S", "4a", 0, 0.0554, 0.6285], ["S", "4a", 0, 0.2893, 0.0367], ["S", "4a", 0, 0.3112, 0.3048], ["S", "4a", 0, 0.3511, 0.6832], ["S", "4a", 0, 0.4955, 0.9094]], "relaxed_in": "r²SCAN+rVV10", "starting_structure": "a calculated one from the Alexandria database"}, "ground_state": {"method": "r²SCAN+rVV10", "program": "our DFT code", "energy_above_hull_meV_per_atom": 14, "magnetic_order": "none"}, "notes_on_the_results": {"notes": ["Part of Sc 3d lies far down, among the s bands, which pull its lower mark down to −8.5 eV, and can pull its centre too, which comes out at −2.08 eV, so neither is given as a value.", "Part of In 5p lies far down, among the s bands, which pull its lower mark down to −12.4 eV, and can pull its centre too, which comes out at −5.71 eV, so neither is given as a value.", "The highest energy at which Ba 5p holds most of the states is −11.34 eV, with no empty range between that and the next filled states."]}, "run_times": {"this_property": ["Our DFT code, r²SCAN+rVV10 single point with density of states, 2 runs (18 atoms, 147 k-points, 980-point k-mesh for the density of states): 2.0 to 2.2 min each on 16 vCPUs (AMD EPYC).", "Of these, the runs added for the analysis of the shells (methods run: r²SCAN+rVV10) used 33 vCPU-minutes.", "Of these, the runs added for the analysis of the band edges (methods run: r²SCAN+rVV10) used 35 vCPU-minutes.", "A calculation may also rest on runs that weren't added for it."]}}